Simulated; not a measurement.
{"formula": "Zr3Co8Zn", "space_group": "R3m", "property": "magnetic ground state among collinear orders", "method": {"name": "r²SCAN", "program": "dft", "known_error": "On metals of V to Ni other than oxides and halides in our tests, it told rightly whether a magnet has a net moment or is an antiferromagnet in 82 of 96, made strong magnets' net moments 14% too large on average, and gave moments to 13 of 22 that have no magnetic order. Its competing phases and elements may have used any of our builds. Put on one zero, their energies agreed within 0.13 meV per atom in nine of ten, but about one magnetic run in fifty ended in another state."}, "notes": ["The moments are spins alone, and a site's is that within a sphere whose radius is about 0.4 of its atom's shortest bond.", "A label such as Zr1 counts that element's sites, in the structure's order.", "Moments that are too large can reverse the polarisation's sign, as they do in iron.", "r²SCAN puts the magnetic metals Cr, Fe and Co too low in energy beside many of their compounds, so one that has been made can seem unstable, most of all where that element is among its competing phases.", "In our tests r²SCAN made most magnetic metals' net moments too large, a few by over half. A weak moment can be several times too large, and even a large one may not be real."], "caution": "Some of these results are doubtful; see the notes after them.", "values": {"magnetic_order": "ferromagnetic", "kind_of_order_is_decided_in_this_method": true, "net_moment_μB_per_formula_unit": 9.3, "magnetisation_T": 0.67, "site_moments_μB": {"Zr1": -0.32, "Zr2": -0.34, "Zr3": -0.36, "Co1": 1.57, "Co2": 1.43, "Co3": 1.49, "Co4": 1.48, "Zn": -0.03}, "spin_polarisation_at_fermi_level_percent": -49, "list_of_orders": [{"order": "parallel spins", "energy_meV_per_magnetic_atom": 0}, {"order": "spins opposed in none of the Co1–Co3 pairs at 2.41 Å, all of the Co1–Co4 pairs at 2.43 Å, none of the Co2–Co4 pairs at 2.43 Å and none of the Co2–Co3 pairs at 2.44 Å", "energy_meV_per_magnetic_atom": 14.2}, {"order": "spins opposed in none of the Co1–Co3 pairs at 2.41 Å, none of the Co1–Co4 pairs at 2.43 Å, none of the Co2–Co4 pairs at 2.43 Å and all of the Co2–Co3 pairs at 2.44 Å", "energy_meV_per_magnetic_atom": 20}]}, "structure": {"cell": {"a": 4.848, "c": 23.811}, "sites": [["Zr", "3a", 0, 0, 0], ["Zr", "3a", 0, 0, 0.1283], ["Zr", "3a", 0, 0, 0.5125], ["Co", "3a", 0, 0, 0.3176], ["Co", "3a", 0, 0, 0.8174], ["Co", "9b", 0.1664, 0.8336, 0.4002], ["Co", "9b", 0.1657, 0.8343, 0.9011], ["Zn", "3a", 0, 0, 0.6336]], "relaxed_in": "r²SCAN", "starting_structure": "a calculated one from the Open Quantum Materials Database"}, "ground_state": {"method": "r²SCAN", "program": "dft", "energy_above_hull_meV_per_atom": 29}, "notes_on_the_results": {"notes": ["By their coarse meshes of k-points, the list's energies can be several meV off.", "The polarisation is averaged over about 0.1 eV, and is negative since it favours the minority spin.", "The opposed moments on Zr are too small to count in the order's name, and over 0.5 μB they would make it ferrimagnetic.", "This is the lowest state found from 20 collinear starts. The list's distances and energies, per Co, are from rougher runs with fewer k-points, on the structure relaxed from parallel spins. With the two compared states relaxed and with the full k-points, the best other state of short period (spins opposed in all of the Co1–Co3 pairs at 2.41 Å, none of Co1–Co4 at 2.43 Å, none of Co2–Co4 at 2.43 Å and all of Co2–Co3 at 2.44 Å) lies 35 meV per Co higher. An order that turns over less often, as with two layers up and two down, or unevenly, as with one spin in four, lies closer to parallel spins, at +12.1 meV per Co with the full k-points, but isn't counted as the best other state. At least one more order whose period is longer than the shortest in its direction lies closer too, and isn't counted either. The list leaves out further states, from +28 up.", "The best other state, which lay at +46 meV per Co in the rougher runs, has relaxed into a structure that differs from the ground state's by a strain of up to 2.0% and shifts of up to 0.06 Å. A start with parallel spins that is relaxed from there reaches no clearly lower form."]}}